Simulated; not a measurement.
{"formula": "Y4Al2O9", "space_group": "P2_1/c", "property": "doping limits", "method": {"name": "r²SCAN supercells of the charged native defects, at one k-point, corrected for their size, and set against HSE06's band edges", "program": "VASP 6.6.1, with our DFT code for the band edges and the permittivity, and pydefect 0.10.1 for the correction", "known_error": "Where two crystals' limits differed by 0.75 eV or more, the one with the lower value had reached the higher measured carrier density in 26 of 26 p-type pairs, mostly against three oxides, and 36 of 47 n-type ones, and in wide gaps the limits can be too hopeful by 0.7 eV or more."}, "notes": ["The limits are from vacancies of Y, Al and O; interstitial Y, Al and O; the antisites O on Y, O on Al, Y on O and Al on O. Of the sites of Y and O, only three each were calculated. Net charges are in brackets, with any spin. With its electrons paired, each is taken at its usual charges, or, if it has none, at growing charges of both signs, up to one that is too great for it, and beyond 4 only as far as its ions' full charges lead. Unpaired electrons are tried where one of those states has a level for them. A listed state needn't be the defect's stable one anywhere in the gap, and at a high charge may include carriers that the host traps beside it. The supercell has 120 atoms, and its images lie 11.2 Å apart. There, at one mean-value k-point, away from Γ, VASP relaxed 146 defect structures with PBEsol, and then, with r²SCAN, each defect's best at each charge that it held. A relaxation stops, often at its first step in the second functional, once it is predicted to gain under 4 meV more in the first or 8 meV in the second, and that gain is counted. One that runs out of steps may have up to 50 meV left. The size correction (after Kumagai and Oba) uses a static permittivity of 11.9 to 15.7 by axis.", "A limit is the Fermi level at which the first of these native defects costs nothing, and says nothing of whether a dopant dissolves or is shallow.", "The remaining notes are on the crystal's structure and ground state.", "The gap in r²SCAN is typically 20 to 30% too narrow, by our tests."], "caution": "Some of these results are doubtful; see the notes after them.", "structure": {"cell": {"a": 7.373, "b": 10.47, "c": 11.136, "beta": 108.53}, "sites": [["Y", "4e", 0.0232, 0.0956, 0.3064], ["Y", "4e", 0.1624, 0.621, 0.5845], ["Y", "4e", 0.3394, 0.1272, 0.9382], ["Y", "4e", 0.476, 0.6098, 0.2146], ["Al", "4e", 0.217, 0.1798, 0.6277], ["Al", "4e", 0.3459, 0.6777, 0.886], ["O", "4e", 0.0738, 0.2349, 0.4807], ["O", "4e", 0.0777, 0.506, 0.3932], ["O", "4e", 0.2115, 0.0171, 0.653], ["O", "4e", 0.2107, 0.7366, 0.2526], ["O", "4e", 0.2309, 0.2387, 0.2687], ["O", "4e", 0.304, 0.5185, 0.8389], ["O", "4e", 0.3628, 0.731, 0.0378], ["O", "4e", 0.4334, 0.2391, 0.6163], ["O", "4e", 0.436, 0.5074, 0.608]], "relaxed_in": "r²SCAN", "starting_structure": "a measured one from the Crystallography Open Database"}, "values": {"host_band_gap_eV": 6.04, "p_type_limit_above_valence_band_eV": 1.38, "n_type_limit_below_conduction_band_eV": 0.61, "growth_for_these_limits": "the best for each doping"}, "ground_state": {"method": "r²SCAN", "program": "our DFT code", "energy_above_hull_meV_per_atom": 20, "magnetic_order": "none"}, "notes_on_the_results": {"notes": ["Aligned by the mean electrostatic potential, HSE06's valence-band top lies 0.78 eV below r²SCAN's, and its conduction-band bottom 0.23 eV above r²SCAN's, whose gap is 5.03 eV with the supercell's settings. The chemical potentials are bounded by the crystal's competing phases, calculated in our DFT code with r²SCAN at 0 K, and by O₂ at 1000 K and 1 bar, with free energies from CODATA and the NIST-JANAF tables. Any lower form of its own formula is ignored. These energies put the crystal 20 meV per atom above its competing phases of other formulas, which is within the functional's error, so it is taken as level with them, which narrows the chemical potentials' range or fixes them.", "p-type limit: 1.38 eV, counted from the valence-band top into the gap. With the Fermi level there, interstitial Al (3+) costs nothing. This is with chemical potentials, counted from the elements at 0 K, of −8.03 eV for Y, −6.86 eV for Al and −1.10 eV for O, in equilibrium with O₂ gas at 1000 K and 1 bar, solid Y₂O₃ from the Materials Project and solid YAlO₃ from the Materials Project.", "In that growth, with the Fermi level at the valence-band top, the formation energies, in the order in which the donors would pin it, are −4.15 eV for interstitial Al (3+), −2.12 eV for the O vacancy (2+), −5.27 eV for Y on O (5+), −3.07 eV for interstitial Y (3+), −4.30 eV for Al on O (5+), −1.79 eV for Al on O (4+, spin 1/2), −1.25 eV for Y on O (4+, spin 1/2), 1.07 eV for Al on O (3+), 2.28 eV for O on Al (3+, spin 1), 2.29 eV for Y on O (3+), 1.68 eV for interstitial Y (2+, spin 1/2), 2.78 eV for O on Al (2+, spin 1/2), 1.42 eV for the O vacancy (+, spin 1/2), 5.53 eV for Al on O (2+, spin 1/2), 6.67 eV for Y on O (2+, spin 1/2), 4.10 eV for O on Al (+, spin 1), 5.71 eV for O on Y (+, spin 1), 9.73 eV for Al on O (+) and 11.70 eV for Y on O (+). Interstitial Al (3+) has 5 O at 1.77 to 1.91 Å.", "n-type limit: 0.61 eV, counted from the conduction-band bottom into the gap. With the Fermi level there, interstitial O (2−) costs nothing. This is with chemical potentials, counted from the elements at 0 K, of −1.36 eV for Y, −0.19 eV for Al and −5.55 eV for O, in equilibrium with solid Y₂O₃ from the Materials Project, solid YAlO₃ from the Materials Project and solid YAl₂ from the Materials Project.", "In that growth, with the Fermi level at the conduction-band bottom, the formation energies, in the order in which the acceptors would pin it, are −1.23 eV for interstitial O (2−), −0.28 eV for the Y vacancy (3−), 0.42 eV for O on Y (5−), 0.66 eV for the Al vacancy (3−), 1.34 eV for O on Al (5−), 2.46 eV for Al on O (4−, spin 1/2), 2.34 eV for Al on O (3−), 3.54 eV for O on Y (4−, spin 1/2), 3.97 eV for O on Al (4−, spin 1/2), 2.71 eV for Al on O (2−, spin 1/2), 5.74 eV for O on Y (3−), 3.97 eV for the Y vacancy (2−, spin 1/2), 6.28 eV for O on Al (3−), 4.26 eV for the Al vacancy (2−, spin 1/2), 4.95 eV for Y on O (2−, spin 1/2), 7.48 eV for Y on O (3−, spin 1), 2.54 eV for interstitial O (−, spin 1/2), 2.98 eV for Al on O (−), 9.62 eV for O on Al (2−, spin 1/2), 9.90 eV for O on Y (2−, spin 1/2), 5.20 eV for Y on O (−), 12.91 eV for O on Al (−) and 13.52 eV for O on Y (−). Where a defect costs more at a greater charge, by these energies it never takes that charge with the Fermi level in the gap. For a lower form of O on Al (5−) there is only a rough estimate from PBEsol, by which it would pin the Fermi level later. Interstitial O (2−) has 2 Al at 1.83 Å and 1 Y at 2.26 Å.", "HSE06 often falls short in a gap this wide. DD-RSH-CAM, a hybrid whose exact exchange follows the crystal's screening in r²SCAN, puts the band edges 7.7 eV apart, by our DFT code and without spin–orbit coupling. In oxides that is often 0.5 eV or more too wide. With its edges in place of HSE06's, the same defects would give a p-type limit of 2.61 eV and an n-type limit of 1.05 eV. In our tests on four oxides and nitrides, published n-type limits lay within about 0.2 eV of DD-RSH-CAM's, and three p-type ones between the two hybrids'.", "O on Y (3+), O on Y (2+) and O on Al (4+) are left out, since each doesn't hold that charge here, and takes electrons from the valence band or from distant atoms. Whether a defect holds a charge was tested only in PBEsol or r²SCAN, so a state that is left out might be held with the Fermi level between r²SCAN's band edge and HSE06's. One of the runs for O on Y (−) gave no usable energy, so a cheaper form may have been missed."]}, "run_times": {"this_property": ["Our DFT code, r²SCAN single point (60 atoms, 12 k-points): 19 s on 4 vCPUs (AMD EPYC 9R45).", "Our DFT code, HSE06 single point with band energies (60 atoms, 6 k-points, bands at 1 k-point): 3.1 min on 32 vCPUs (AMD EPYC).", "Our DFT code, r²SCAN single point with band energies (60 atoms, 24 k-points, bands at 4 k-points): 19 s on 16 vCPUs (AMD EPYC).", "Our DFT code, r²SCAN DFPT Γ-point phonons, permittivity and Born charges with their ground state (60 atoms, 12 k-points, further k-points of its own for the field's response): 4.7 min on 16 vCPUs (AMD EPYC).", "pydefect, finite-size charge corrections, 191 runs: 2 to 5 s each on 4 vCPUs, summing to 7.4 min.", "Our DFT code, r²SCAN DFPT permittivity and Born charges with their ground state (60 atoms, 12 k-points, further k-points of its own for the field's response): 46 s on 16 vCPUs (AMD EPYC).", "Our DFT code, RPA@r²SCAN dielectric matrix at one q-point with its ground state (60 atoms, 2 k-points, 3,400 empty bands, 100 eV screening cutoff): 6.1 min on 16 vCPUs (AMD EPYC).", "Our DFT code, DD-RSH-CAM single point (60 atoms, 6 k-points): 2.9 min on 32 vCPUs (AMD EPYC).", "Our DFT code, DD-RSH-CAM's screened stand-in single point with band energies (60 atoms, 6 k-points, bands at 1 k-point): 3.2 min on 32 vCPUs (AMD EPYC).", "Its runs, timed or not, include those on the perfect crystal, and any on an element, but not those behind its hull of competing phases."]}}